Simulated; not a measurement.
{"formula": "Al2GeO4(OH)2", "space_group": "C2/c", "property": "lattice thermal conductivity", "of": {"temperature_K": 600}, "method": {"name": "the phonons' Boltzmann equation with three-phonon, four-phonon and isotope scattering, and wave-like tunnelling between branches, on forces from r²SCAN", "program": "The DFT code, phono3py 4.13 and FourPhonon 1.3, with our own scripts for the force constants", "known_error": "In our tests near 300 K, some in PBEsol, crystals that were too anharmonic for this method or had imaginary modes came out at 0.3 to 4 times the measured value."}, "notes": ["The crystal is taken as perfectly ordered, and any mixing of its elements on one kind of site, as in a solid solution, would usually lower the conductivity, and greatly if their masses differ widely.", "An element's sites are numbered in the order in which the structure lists them.", "Wavevectors q are in the reciprocal axes of the conventional cell.", "The remaining notes are on the crystal's structure and ground state.", "The gap in r²SCAN is typically 20 to 30% too narrow, by our tests."], "caution": "Some of these results are doubtful; see the notes after them.", "values": {"conductivity_W_per_m_K": null}, "structure": {"cell": {"a": 5.324, "b": 8.405, "c": 8.954, "beta": 102.29}, "sites": [["Al", "8f", 0.0774, 0.134, 0.4139], ["Ge", "4e", 0, 0.778, 0.25], ["O", "8f", 0.0701, 0.0921, 0.91], ["O", "8f", 0.0955, 0.3492, 0.4594], ["O", "8f", 0.2284, 0.1552, 0.2376], ["H", "8f", 0.0664, 0.4039, 0.0505]], "relaxed_in": "r²SCAN", "starting_structure": "a calculated one from the Materials Project"}, "ground_state": {"method": "r²SCAN", "program": "dft", "energy_above_hull_meV_per_atom": 7, "magnetic_order": "none"}, "notes_on_the_results": {"notes": ["The conductivity isn't settled, since the calculation gives its phonons a mean width of 76.1% of their frequencies, counting none as over 100%, which is too wide for the method, whose limit is 8%. That width may be the method's error, since the crystal has stiff bonds, with phonons up to 3732 cm⁻¹, and where such bonds swing, as in a molecular ion, this method can overstate four-phonon scattering. Without four-phonon scattering, whose calculated rates are unsure once they are so high, the mean width would be 5.2%. The fitted force constants give no imaginary phonon.", "The solution itself came to 1.31 W/(m K), as a mean over directions. That and the figures below may be far off, and count as no values. In our tests, crystals that were too anharmonic mostly came out at 0.4 to 0.9 times their measured conductivities, but CuI at 4 times. The force constants were fitted to the forces in 70 randomly displaced supercells, with Born charges found by perturbation theory with r²SCAN.", "By direction, the solution came to 1.56 W/(m K) along a, 1.36 along b and 1.01 along c.", "The heat capacity is 3.83 MJ/(m³ K). In displacements as large as classical thermal motion's, the cubic forces are 21% of the harmonic ones. The strongest bonds set that figure, which says little of a loosely held atom. Over all the modes, most of which carry little heat, the phonons' widths are on average 76.1% of their frequencies, and would be 5.2% without four-phonon scattering. Four-phonon collisions make 82% of the scattering of those that carry the heat.", "Half of the heat is carried by phonons below 82 cm⁻¹, and nine tenths below 157, in a spectrum that reaches 3732 and whose widest gap runs from 1133 to 3679. Half is carried by free paths of over 3.7 nm, in modes that hold 0.33% of the heat capacity. Half is carried by phonons that are faster than 4.4 km/s, and half by those that live longer than 0.85 ps. These medians follow whichever modes still carry the heat, so more scattering can raise them.", "By frequency, 20% of the heat is carried below 50 cm⁻¹, and from there, in steps of 25 cm⁻¹, the shares are 21, 26, 14, 8, 5, 2 and 1%, with 4% above 225. By branch, counted from the lowest at each wavevector, the first 6 carry 28, 34, 25, 4, 3 and 1%, and the other 60 together 5%.", "These are the 8 modes with the largest shares of the heat on this mesh of 350 wavevectors, each with its number of equivalent wavevectors, its frequency, speed and lifetime, and their joint share: branch 2 at q = (0, 1/5, 0), ×2, 41 cm⁻¹, 5.0 km/s, 6.5 ps, 7.3%; branch 3 at q = (1/7, 0, −1/5), ×2, 82 cm⁻¹, 7.5 km/s, 2.2 ps, 5.8%; branch 3 at q = (0, 0, 1/5), ×2, 60 cm⁻¹, 7.4 km/s, 1.9 ps, 4.4%; branch 2 at q = (0, 1/5, 1/5), ×4, 53 cm⁻¹, 4.8 km/s, 1.9 ps, 3.3%; branch 3 at q = (0, 1/5, 0), ×2, 58 cm⁻¹, 7.2 km/s, 1.3 ps, 2.9%; branch 1 at q = (0, 1/5, 0), ×2, 35 cm⁻¹, 4.5 km/s, 3.0 ps, 2.7%; branch 2 at q = (2/7, 0, 0), ×2, 91 cm⁻¹, 4.8 km/s, 3.5 ps, 2.6%; branch 2 at q = (0, 1/5, 2/5), ×4, 81 cm⁻¹, 4.3 km/s, 1.8 ps, 2.0%. The modes nearest Γ also stand for the longer waves that the mesh misses, so their shares, and those of the lowest frequencies, depend on the mesh. The four-phonon rates are sampled at random, so the lifetime and share of a mode that is scattered mostly that way can be far off.", "It would be the same with one isotope of each element, and the same by relaxation times, which treat every collision as resisting the flow. Tunnelling between modes gives 63% of it, or 0.83 W/(m K), which is left out of the shares of the heat above. Our own correction for the longest sound waves, which phono3py's mesh samples poorly, gives 7% of the conductivity. In grains of 100 nm, whose walls scatter every phonon, it is 1.28 W/(m K), or 98% as much. That includes 0.83 W/(m K) of tunnelling, which was calculated again with the walls' scattering added to the modes' widths. Of the heat in those grains, tunnelling aside, half is carried below 82 cm⁻¹ and nine tenths below 159, and the lowest three branches carry 86%. With tunnelling, the conductivity within such a grain is 1.53 W/(m K) along a, 1.30 along b and 0.98 along c. Tunnelling isn't calculated again for the mean value with one isotope of each element, but is held at 0.83 W/(m K). No value is given without four-phonon scattering, since it came out over three times as high or unphysical, as can happen where a mode has almost no three-phonon decay on the mesh.", "By the fitted force constants, the lowest optical mode at Γ is 143 cm⁻¹, moving the atoms mostly along a, with 51% of its kinetic energy on Ge, 32% on O (17% on O3) and 15% on Al; and the lowest mode of the waves that double the cell, at q = (0, 0, 1/2), is 73 cm⁻¹, with 46% of its kinetic energy on O (17% on O2 and 15% on O1), 31% on Ge and 22% on Al. A mode can be low because its atoms are heavy, so these shares needn't show which atom is held most loosely.", "At 600 K its phonons are strongly damped. Heat then also shifts their frequencies, which is left out, and can change the value by a third or more. The widths and the four-phonon share may be too high, and the conductivity too low, since the crystal has stiff bonds, with phonons up to 3732 cm⁻¹, and where such bonds swing, as in a molecular ion, this method can overstate four-phonon scattering. Hydrogen's zero-point motion is large, and its effect on the force constants is left out. In our test, r²SCAN gave LiH 1.5 times its measured conductivity, and NaH 3 times a pressed pellet's.", "A separate calculation of its harmonic spectrum, by frozen waves, found no imaginary mode at its own wavevectors."]}, "run_times": {"this_property": ["Drawing of randomly displaced supercells: 3 s on 4 vCPUs (Intel Xeon).", "r²SCAN single point, 66 runs: from 9 s (66 atoms, 6 k-points) to 91 s (88 atoms, 6 k-points) on 4 vCPUs, summing to 32 min.", "r²SCAN single point, 8 runs: from 5 s (110 atoms, 4 k-points) to 49 s (110 atoms, 2×2×2 k-mesh) on 16 vCPUs, summing to 1.9 min.", "r²SCAN DFPT permittivity and Born charges with their ground state (22 atoms, 48 k-points, further k-points of its own for the field's response): 17 s on 16 vCPUs (AMD EPYC).", "phono3py and FourPhonon, phonon Boltzmann transport with three-phonon scattering and randomly sampled four-phonon processes, after a fit of force constants to given forces (22 atoms, 350 three-phonon q-points): 10 min on 16 vCPUs (AMD EPYC).", "Together these used 5.4 vCPU-hours."]}}